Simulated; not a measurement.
{"fragment": "MoH2Cp2", "formula": "MoC10H12", "abbreviations": {"Cp": "cyclopentadienyl, C5H5"}, "face": "Mo(321)", "about": "Part of a network of reactions for the thermal atomic layer deposition of Mo on itself. The slab was cut from the crystal at rev-vdW-DF2's lattice (a = 3.149 Å), and is 8.2 Å thick, with its lowest 45% of atoms held. It has narrow (110) terraces, between close-packed steps. In rev-vdW-DF2's tests of this slab with Cl, CO and an adatom, a finer k-mesh than the energies' moved an energy of adsorption by up to 0.02 eV (0.9%), a wider cell (where the site was the same) by 0.010 eV (0.5%), and more held layers by 0.007 eV (0.4%), where the percentages are of those energies' mean size.", "method": "Plane-wave PAW DFT. rev-vdW-DF2 made the structures and vibrations, from starts that learned potentials proposed, and r²SCAN+rVV10, optB88-vdW and RPBE are single points on those structures. optB88-vdW is close kin to rev-vdW-DF2, so their agreement shows little, and RPBE has no dispersion, so it binds large fragments too weakly. A star marks what is adsorbed. Each fragment is alone in its cell on a clean face, where a film that grows is crowded and rough. Energies are electronic, with no zero-point energy unless they say so. The slab is Mo99, with its lowest 45 atoms held, in a cell of 1.67 nm² by 25 Å, with a dipole correction. Its k-mesh is 2×2 shifted for structures and 2×2 shifted for energies, which are extrapolated from a Gaussian smearing of 0.2 eV. Each energy had a search for lower electronic states. rev-vdW-DF2's also tested for a magnet, and the other methods have spin only where it found one. Free molecules and solids were relaxed in rev-vdW-DF2 too, in cells and meshes of their own, and each method has one cutoff for them and the slab. Atoms count as bonded within 1.22 times the sum of their covalent radii plus 0.1 Å, and hollows of different stacking aren't told apart. Wavenumbers are with the slab held still, so by the reduced mass the stretch of a bond to one of its atoms is too low, by up to about half where that atom is much the lighter.", "search": "The learned potential PET-MAD relaxed 112 starts, which were made by bringing the free molecule down onto the face, and as that could put its centre on the slab, 24 more that were docked. It then tried 96 changes to the lowest. Another learned potential relaxed 144 more starts. DFT relaxed 4 of the proposed structures.", "known_errors": ["Against 9 binding energies of H, O and small molecules on Ru, Rh and Ir, derived from measurements, the mean absolute error was 0.33 eV (29% of the mean size) in rev-vdW-DF2, 0.49 (43%) in r²SCAN+rVV10, 0.33 (29%) in optB88-vdW and 0.29 (25%) in RPBE. In rev-vdW-DF2, all of them were too strong. RPBE's error is mostly that of NH₃ and two alkanes, which it binds too weakly or not at all. In rev-vdW-DF2, 7 differences between them of over 0.2 eV (0.61 on average) were 25% off, and 100% had the right sign. So rev-vdW-DF2 missed our pass mark (0.2 eV and 25%, with differences under 50% off and 85% right in sign). Trends between faces are barely tested. No measured case had a halogen, a precursor or a large ligand, or was on Mo or a compound.", "In all 26 whole reactions that were checked against tabulated enthalpies (of metal halides, carbonyls and RuO₄), all four methods put the way from the gaseous precursor to the film too far uphill, by a mean 1.6 to 1.9 eV a molecule (47% to 57% of the mean size). Their spread doesn't show this error, and how it's shared among the steps is unknown.", "A random 75 early fragments were searched again, about three times as hard and from another seed. In rev-vdW-DF2 that found a state over 0.1 eV lower (3% of a mean formation energy) in 6 of them, by at most 0.8 eV. The larger ones among them had had about 50 to 65 starts on PET-MAD, where later ones have 112."], "first_starts_that_became_something_else_on_PET-MAD": {"MoHCp2* + H*": 13, "Mo(cyclo[CCHCHCHCH])(Cp)* + 3 H*": 1, "MoCp2* + 2 H*": 1, "MoH2(Cp)* + (Cp)*": 1, "others": 2}, "adsorption_energy_eV": {"reaction": "MoH2Cp2(g) → MoH2Cp2*", "rev-vdW-DF2": -4.55, "r²SCAN+rVV10": -5.07, "optB88-vdW": -4.32, "RPBE": -2.2, "range": "2.87 eV, 71% of their mean size (0.75 eV without RPBE)", "signs": "agree"}, "formation_energy_eV": {"reaction": "Mo(solid) + 10 CH4(g) → MoH2Cp2* + 14 H2(g)", "rev-vdW-DF2": 7.24, "r²SCAN+rVV10": 8.11, "optB88-vdW": 7.46, "RPBE": 10.92, "range": "3.68 eV, 44% of their mean size (0.87 eV without RPBE)", "signs": "agree"}, "desorption": {"about": "Whole, by detailed balance with an ideal gas, assuming that every collision sticks with no barrier, on 15 sites a nm². It may react sooner. The adsorbate's atoms vibrate harmonically on a rigid slab, with imaginary modes and those under 50 cm⁻¹ raised to that, which understates the entropy of what is loosely bound.", "°C": [200, 300, 400], "rev-vdW-DF2_zero_point_change_on_adsorbing_eV": -0.22, "free_energy_of_adsorption_at_10_Pa_eV": {"rev-vdW-DF2": [-3.38, -3.1, -2.84], "r²SCAN+rVV10": [-3.89, -3.62, -3.35], "optB88-vdW": [-3.14, -2.87, -2.6], "RPBE": [-1.03, -0.75, -0.48]}, "log10_rate_constant_per_s": {"rev-vdW-DF2": [-32.3, -23.6, -17.6], "r²SCAN+rVV10": [-37.7, -28.1, -21.4], "optB88-vdW": [-29.7, -21.5, -15.8], "RPBE": [-7.2, -2.9, 0.0], "range": [30.5, 25.2, 21.4], "range_without_RPBE": [8.0, 6.6, 5.6]}}, "in_rev-vdW-DF2": {"bonded": "Mo to 6 Mo; C to 1 Mo (×3); C to 3 Mo (×2); C to 2 Mo; H to 1 Mo (×2)", "bonds_to_the_slab_Å": {"Mo1–Mo(s)": [2.78, 2.87, 2.98, 3.14, 3.15, 3.27], "C2–Mo(s)": [2.16], "C4–Mo(s)": [2.42, 2.65, 2.67], "C6–Mo(s)": [2.17], "C8–Mo(s)": [2.31, 2.41], "C10–Mo(s)": [2.47, 2.6, 2.62], "C18–Mo(s)": [2.49], "H22–Mo(s)": [1.85], "H23–Mo(s)": [1.92]}, "own_bonds_Å": {"C2–C4": 1.46, "Mo1–C6": 2.58, "C4–C6": 1.51, "C6–C8": 1.51, "C2–C10": 1.46, "C8–C10": 1.52, "Mo1–C12": 2.43, "Mo1–C14": 2.39, "C12–C14": 1.42, "Mo1–C16": 2.32, "C14–C16": 1.43, "Mo1–C18": 2.29, "C16–C18": 1.45, "Mo1–C20": 2.35, "C12–C20": 1.42, "C18–C20": 1.44, "Mo1–H22": 1.83, "Mo1–H23": 1.82}, "bader_charge_e": -1.51, "bader_charges_e": {"Mo1": 0.88, "C2": -0.21, "C4": -0.27, "C6": -0.32, "C8": -0.31, "C10": -0.29, "C12": -0.11, "C14": -0.1, "C16": -0.14, "C18": -0.26, "C20": -0.11}, "work_function_eV": {"clean": 4.46, "with_it": 3.68}, "d_band_centre_of_the_bonded_atoms_when_clean_eV": -0.18, "largest_move_of_a_slab_atom_Å": 0.22, "wavenumbers_cm-1": "56 69 84 94 125 130 137 152 220 245 280 289 317 334 409 446 519 541 551 576 587 590 665 690 739 746 772 791 810 817 844 847 854 883 895 909 930 938 944 989 996 1000 1034 1050 1080 1084 1096 1146 1164 1186 1221 1248 1265 1311 1349 1382 1397 1405 1461 2749 2909 2924 2951 3006 3086 3089 3122 3147 3150", "poses_and_their_eV_above_it_on_the_structures_mesh": [["Mo to 6 Mo; C to 1 Mo (×3); C to 3 Mo (×2); C to 2 Mo; H to 1 Mo (×2)", 0.0], ["Mo to 6 Mo; C to 1 Mo (×3); C to 2 Mo (×4); H to 1 Mo; H to 2 Mo (×2)", 0.03], ["Mo to 6 Mo; C to 1 Mo (×4); C to 3 Mo; C to 2 Mo; H to 1 Mo; H to 2 Mo (×2)", 0.04], ["Mo to 6 Mo; C to 2 Mo; C to 1 Mo (×4); C to 3 Mo; H to 1 Mo; H to 2 Mo (×2)", 0.06]], "structure_Å": "Mo1 0.00 0.00 1.24; C2 -4.35 2.02 2.10; H3 -4.84 2.71 2.78; C4 -2.93 2.03 1.77; H5 -2.25 2.75 2.26; C6 -2.48 0.60 1.62; H7 -1.97 0.18 2.50; C8 -3.74 -0.16 1.27; H9 -3.75 -1.21 1.59; C10 -4.90 0.75 1.63; H11 -5.79 0.33 2.14; C12 0.06 0.13 3.66; H13 -0.83 0.24 4.28; C14 0.83 1.20 3.13; H15 0.65 2.26 3.28; C16 1.91 0.64 2.39; H17 2.71 1.20 1.90; C18 1.78 -0.80 2.42; H19 2.60 -1.53 2.20; C20 0.62 -1.10 3.22; H21 0.26 -2.09 3.46; H22 -0.21 1.82 1.10; H23 -0.96 -1.55 1.29; Mo(s) -0.51 -0.73 -1.49; Mo(s) 1.86 0.64 -1.39; Mo(s) -2.48 0.81 -0.54; Mo(s) -0.10 2.27 -0.69; Mo(s) 2.02 -1.49 0.04; Mo(s) -0.37 -2.88 0.04; Mo(s) -4.52 2.58 0.02; Mo(s) -2.09 3.87 0.02; Mo(s) -4.88 -0.41 -0.72; Mo(s) -6.89 1.17 0.01"}, "notes_on_the_results": {"doubts": ["It has a ring that lies on the slab, and holds its Mo by only one carbon, so it's well on the way to splitting."]}, "run_times": ["a search for a fragment's poses with the learned potential PET-MAD (122 atoms): 1,407 s on 16 vCPUs (AMD EPYC).", "relaxations with a learned potential, and not DFT (122 atoms): 38 s on one shared H100.", "rev-vdW-DF2 relaxation of a slab, 5 runs (99 to 122 atoms): 82 to 804 s each on 16 vCPUs (AMD EPYC, Intel Xeon).", "rev-vdW-DF2 single point on a slab, with a search for lower electronic states, 4 runs (99 to 122 atoms): 57 to 800 s each on 16 vCPUs (AMD EPYC).", "r²SCAN+rVV10 single point on a slab, with a search for lower electronic states, 2 runs (99 to 122 atoms): 197 to 330 s each on 16 vCPUs (AMD EPYC, Intel Xeon).", "optB88-vdW single point on a slab, with a search for lower electronic states, 2 runs (99 to 122 atoms): 68 to 90 s each on 16 vCPUs (AMD EPYC).", "RPBE single point on a slab, with a search for lower electronic states, 2 runs (99 to 122 atoms): 51 to 113 s each on 16 vCPUs (AMD EPYC, Intel Xeon).", "rev-vdW-DF2 force constants of an adsorbate by finite differences in the DFT code, 4 runs (122 atoms): 1,210 to 4,228 s each on 16 vCPUs (AMD EPYC, Intel Xeon)."]}